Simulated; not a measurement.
{"formula": "Cu2CdSnTe4", "space_group": "I-42m", "property": "lattice thermal conductivity", "of": {"temperature_K": 600}, "method": {"name": "the phonons' Boltzmann equation with three-phonon, four-phonon and isotope scattering, and wave-like tunnelling between branches, on forces from r²SCAN+rVV10", "program": "The DFT code, phono3py 4.13 and FourPhonon 1.3, with our own scripts for the force constants", "known_error": "In our tests near 300 K, some in PBEsol, crystals that were too anharmonic for this method or had imaginary modes came out at 0.3 to 4 times the measured value."}, "notes": ["The crystal is taken as perfectly ordered, and any mixing of its elements on one kind of site, as in a solid solution, would usually lower the conductivity, and greatly if their masses differ widely.", "Wavevectors q are in the reciprocal axes of the conventional cell.", "The values leave out spin–orbit coupling.", "The remaining notes are on the crystal's structure and ground state.", "r²SCAN+rVV10 puts Cu's and Ag's filled d levels too high, so such a compound's gap is typically 0.6 to 1.1 eV too narrow, and can close.", "With spin–orbit coupling a gap in r²SCAN+rVV10 is usually too narrow, so it needn't be nearer the real one than the gap without."], "caution": "Some of these results are doubtful; see the notes after them.", "values": {"conductivity_W_per_m_K": null}, "structure": {"cell": {"a": 6.218, "c": 12.3}, "sites": [["Cu", "4d", 0, 0.5, 0.25], ["Cd", "2a", 0, 0, 0], ["Sn", "2b", 0, 0, 0.5], ["Te", "8i", 0.2479, 0.2479, 0.358]], "relaxed_in": "r²SCAN+rVV10", "starting_structure": "a calculated one from the Materials Project"}, "ground_state": {"method": "r²SCAN+rVV10", "program": "dft", "energy_above_hull_meV_per_atom": 12, "magnetic_order": "none"}, "notes_on_the_results": {"notes": ["The conductivity isn't settled at 600 K, since in displacements as large as thermal motion's the cubic forces are 31.4% of the harmonic ones, and we trust this perturbation theory only up to 30%. The fitted force constants give no imaginary phonon.", "The solution itself came to 2.15 W/(m K), as a mean over directions. That and the figures below may be far off, and count as no values. In our tests, crystals that were too anharmonic mostly came out at 0.4 to 0.9 times their measured conductivities, but CuI at 4 times. The force constants were fitted to the forces in 140 randomly displaced supercells, without the long-range forces of Born charges, for which the crystal's gap in r²SCAN+rVV10 is too narrow.", "By direction, the solution came to 2.37 W/(m K) in the plane of a and b, and 1.70 along c.", "The heat capacity is 1.38 MJ/(m³ K). In displacements as large as classical thermal motion's, the cubic forces are 31% of the harmonic ones. The strongest bonds set that figure, which says little of a loosely held atom. Over all the modes, most of which carry little heat, the phonons' widths are on average 5.2% of their frequencies, and would be 2.6% without four-phonon scattering. Four-phonon collisions make 30% of the scattering of those that carry the heat.", "Half of the heat is carried by phonons below 26 cm⁻¹, and nine tenths below 68, in a spectrum that reaches 196. Half is carried by free paths of over 41 nm, in modes that hold 0.80% of the heat capacity. Half is carried by phonons that are faster than 1.8 km/s, and half by those that live longer than 22 ps. These medians follow whichever modes still carry the heat, so more scattering can raise them.", "By frequency, 35% of the heat is carried below 20 cm⁻¹, and from there, in steps of 10 cm⁻¹, the shares are 21, 17, 6, 7, 4, 3 and 3%, with 4% above 90. By branch, counted from the lowest at each wavevector, the first 6 carry 29, 28, 18, 3, 3 and 4%, and the other 18 together 16%.", "These are the 8 modes with the largest shares of the heat on this mesh of 1,210 wavevectors, each with its number of equivalent wavevectors, its frequency, speed and lifetime, and their joint share: branch 3 at q = (1/11, 0, 0), ×4, 16 cm⁻¹, 3.3 km/s, 78 ps, 4.3%; branch 1 at q = (1/11, 0, 0), ×4, 10 cm⁻¹, 2.1 km/s, 180 ps, 3.9%; branch 2 at q = (1/11, 0, 0), ×4, 11 cm⁻¹, 2.0 km/s, 170 ps, 3.6%; branch 1 at q = (1/11, 0, 1/5), ×8, 10 cm⁻¹, 1.4 km/s, 160 ps, 2.8%; branch 3 at q = (1/11, 1/11, 0), ×4, 25 cm⁻¹, 3.6 km/s, 48 ps, 2.7%; branch 3 at q = (0, 0, 1/5), ×2, 18 cm⁻¹, 3.4 km/s, 82 ps, 2.6%; branch 2 at q = (1/11, 0, 1/5), ×8, 15 cm⁻¹, 2.0 km/s, 67 ps, 2.5%; branch 3 at q = (1/11, 0, 1/5), ×8, 26 cm⁻¹, 3.5 km/s, 23 ps, 2.5%. The modes nearest Γ also stand for the longer waves that the mesh misses, so their shares, and those of the lowest frequencies, depend on the mesh. The four-phonon rates are sampled at random, so the lifetime and share of a mode that is scattered mostly that way can be far off.", "It would be 49% higher without four-phonon scattering, the same with one isotope of each element, and 1% lower by relaxation times, which treat every collision as resisting the flow. Tunnelling between modes gives 6% of it, or 0.13 W/(m K), which is left out of the shares of the heat above. Tunnelling isn't calculated again for any figure in grains, with one isotope or without four-phonon scattering. Our own correction for the longest sound waves, which phono3py's mesh samples poorly, gives 13% of the conductivity. In grains of 100 nm, whose walls scatter every phonon, it is 1.38 W/(m K), or 64% as much.", "At 600 K its phonons are strongly damped. Heat then also shifts their frequencies, which is left out, and can change the value by a third or more.", "A separate calculation of its harmonic spectrum, by frozen waves, found no imaginary mode at its own wavevectors."]}, "run_times": {"this_property": ["Drawing of randomly displaced supercells: 1 s on 4 vCPUs (AMD EPYC).", "r²SCAN+rVV10 single point, 128 runs: from 15 s (24 atoms, 12 k-points) to 2.3 min (40 atoms, 9 k-points) on 16 vCPUs, summing to 98 min.", "r²SCAN+rVV10 single point, 16 runs (24 atoms, 9 k-points): 54 s to 3.3 min each on 4 vCPUs, summing to 27 min.", "phono3py and FourPhonon, phonon Boltzmann transport with three-phonon scattering and randomly sampled four-phonon processes, after a fit of force constants to given forces (8 atoms, 1,210 three-phonon q-points): 96 s on 16 vCPUs (AMD EPYC).", "Together these used 28 vCPU-hours."]}}